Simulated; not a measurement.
{"formula": "Tb3CuSnS7", "space_group": "P6_3", "property": "point defect", "of": {"defect": "Tb on Sn's site"}, "method": {"name": "HSE06 supercell at one k-point, with the atoms held where r²SCAN left them after a search in PBEsol, and corrected for its size, with the 4f electrons of Tb held in the core, as many as Tb³⁺ has", "program": "VASP 6.6.1, with our DFT code for the band gap and the permittivities, and pydefect 0.10.1 for the correction", "known_error": "This sort of defect wasn't checked systematically, but donors' levels deeper than 0.1 eV were 0.3 eV from measured ones on average, and anion vacancies' 0.5 eV; any level at which the 4f shell of Tb gains or loses an electron is missing, and so is any charge that needs one; it binds localised holes less deeply than our study in r²SCAN, by up to 2 eV in the widest gaps."}, "notes": ["Charges from +1 to −1 were calculated, in a supercell of 48 atoms whose images lie 9.8 Å apart. There, at one mean-value k-point, away from Γ, VASP relaxed nine defect structures with PBEsol, and then, with r²SCAN, the best at each charge that the defect held. A relaxation stops, often at its first step in the second functional, once it is predicted to gain under 4 meV more in the first or 8 meV in the second, and that gain is counted. One that runs out of steps may have up to 50 meV left. The size correction (after Kumagai and Oba) uses a static permittivity of 14.5 to 15.6 by axis.", "Only the nearest neighbours are listed, so longer bonds may be left out.", "The remaining notes are on the crystal's structure and ground state.", "Tb is calculated as trivalent, with its 4f electrons held in the core, so their moment and levels are left out. Its PAW file is pslibrary's, regenerated with an added f projector that was set by agreement with VASP.", "r²SCAN puts Cu's and Ag's filled d levels too high, so such a compound's gap is typically 0.6 to 1.1 eV too narrow, and can close.", "The ground state's values with spin–orbit coupling are our DFT code's without it, plus the changes that VASP finds in r²SCAN, since our DFT code can't add it with our PAW files that hold 4f electrons in the core."], "caution": "Some of these results are doubtful; see the notes after them.", "structure": {"cell": {"a": 9.756, "c": 6.251}, "sites": [["Tb", "6c", 0.1522, 0.3601, 0], ["Cu", "2a", 0, 0, 0.1122], ["Sn", "2b", "1/3", "2/3", 0.4342], ["S", "2b", "1/3", "2/3", 0.815], ["S", "6c", 0.0829, 0.5615, 0.2555], ["S", "6c", 0.1152, 0.2604, 0.5802]], "relaxed_in": "r²SCAN", "starting_structure": "a calculated one from the Materials Project"}, "values": {"host_band_gap_eV": 2.56, "stable_charges": [0, -1], "further_charges_may_be_stable": true, "transition_levels": [{"charges": "0/-1", "above_valence_band_eV": null, "below_conduction_band_eV": null}]}, "ground_state": {"method": "r²SCAN", "program": "our DFT code", "energy_above_hull_meV_per_atom": 1, "magnetic_order_without_4f_moments": "none"}, "notes_on_the_results": {"notes": ["VASP then ran HSE06 on two of the defect's structures and on the perfect cell, with the atoms held. Those are the states that were stable in r²SCAN or might become so, and the hybrid hasn't tested any other charge. The valence-band top is the perfect cell's highest level, moved by r²SCAN's step from its k-point to the true top, and the gap of 2.6 eV is HSE06's by our DFT code. These values leave out spin–orbit coupling, which hardly changes the ground state's gap. The 4f electrons of Tb are held in the core, so any band edge, level or trapping that they would bring is left out.", "A carrier is widely spread in the hybrid. In so small a cell its exchange with itself and the size correction then make its level too deep, so that isn't settled. In our tests such acceptors came out 0.15 to 0.35 eV deeper than measured.", "As the Fermi level rises through the gap, the defect's charge goes from 0 to −1. (0/−1) isn't settled, and came out 0.32 eV above the valence-band top and 2.24 eV below the conduction-band bottom. No positive state was found to be stable in the gap (but no starting structure put a second hole into the first one's distortion).", "Counting from the valence-band top, the study from r²SCAN's energies, in the same gap, has (0/−1) at 0.40 eV. That study's energy at a charge of 0 isn't plain r²SCAN's, whose self-interaction tends to spread a carrier. The trapped hole's energy is taken from its orbital, as calculated in the same structure without that carrier.", "At a charge of −1, it has 4 S at 2.58 Å, where Sn had 4 S at 2.40 Å. At a charge of 0, with one unpaired electron and 40% of the atoms' spin on one Cu, it has 4 S at 2.55 to 2.59 Å, where Sn had 4 S at 2.40 Å.", "At a charge of 0 a carrier has a wide orbital, which in so small a cell gains up to 0.13 eV too much by exchange with itself, so it may be bound that much less. With self-interaction taken out, the study in r²SCAN traps a hole 0.40 eV from the valence-band top, at a charge of 0. Methods can differ by half an eV or more on such a carrier, even on one structure.", "HSE06 often makes so wide a gap too narrow, by a few tenths of an eV or, in the widest, by over 2 eV, so levels may lie further from one edge or both than is given, and one just inside the true gap may be missed."]}, "run_times": {"this_property": ["Our DFT code, r²SCAN single point (24 atoms, 36 k-points): 23 s on 4 vCPUs (AMD EPYC).", "Our DFT code, HSE06 single point with band energies (24 atoms, 36 k-points, bands at 1 k-point): 4.8 min on 16 vCPUs (AMD EPYC).", "Our DFT code, r²SCAN single point with band energies (24 atoms, 45 k-points, bands at 4 k-points): 35 s on 4 vCPUs (AMD EPYC).", "Our DFT code, r²SCAN DFPT Γ-point phonons, permittivity and Born charges with their ground state (24 atoms, 45 k-points, 288-point k-mesh for the field's response in a reduced basis): 32 min on 16 vCPUs (AMD EPYC).", "pydefect, finite-size charge corrections, 14 runs: 2 s each on 4 vCPUs (Intel Xeon), summing to 28 s.", "Its runs, timed or not, include those on the perfect crystal, and the semilocal search for the defect's structures."]}}